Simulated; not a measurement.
{"formula": "Na3In3HfS8", "space_group": "R-3m", "property": "band gap", "method": {"name": "HSE06, without phonons or spin–orbit coupling, but for the values that name the coupling", "program": "dft", "known_error": "In our tests on 150 semiconductors to which it gave 1 to 4 eV, HSE06 missed the measured gap by 0.3 eV on average, and was up to about 1 eV too narrow in ionic ones."}, "notes": ["HSE06's band edges were sought on its k-mesh, at points where the ground state's bands lie at or near their edges, and where its own levels pointed to a narrower gap. So a place that symmetry doesn't fix is usually taken from those bands, and is only rough.", "The change that spin–orbit coupling makes to the gap is from HSE06 made self-consistent with it.", "Coordinates of k are in the reciprocal axes of the conventional cell."], "values": {"band_gap_eV": 2.38, "gap_type": "indirect", "valence_top_at": "zone-boundary point k = (0.5, 0, 0.5)", "conduction_bottom_at": "Γ", "least_direct_gap_eV": 2.51, "least_direct_gap_at": "near k = (0.03, 0, 0.14)", "band_gap_with_spin_orbit_eV": 2.37, "least_direct_gap_with_spin_orbit_eV": 2.43}, "structure": {"cell": {"a": 7.567, "c": 20.177}, "sites": [["Na", "9d", 0.5, 0, 0.5], ["In", "9e", 0.5, 0, 0], ["Hf", "3a", 0, 0, 0], ["S", "6c", 0, 0, 0.2621], ["S", "18h", 0.1618, 0.8382, 0.0723]], "relaxed_in": "r²SCAN", "starting_structure": "a calculated one from the Alexandria database"}, "ground_state": {"method": "r²SCAN", "program": "dft", "energy_above_hull_meV_per_atom": 19, "band_gap_eV": 1.87, "band_gap_with_spin_orbit_eV": 1.86, "magnetic_order": "none"}, "run_times": {"this_property": ["HSE06 single point with band energies, 2 runs (15 atoms): 19 s (16 k-points, bands at 3 k-points) and 37 s (3×3×3 k-mesh, bands at 5 k-points) on 16 vCPUs (Intel Xeon).", "HSE06+SOC single point with band energies (15 atoms, 16 k-points, bands at 3 k-points): 1.7 min on 32 vCPUs (Intel Xeon).", "Together these used 68 vCPU-minutes."]}}